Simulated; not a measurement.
{"formula": "Li2PbNpBr8", "space_group": "P-1", "property": "magnetic ground state among collinear orders", "method": {"name": "r²SCAN+U (U = 1 eV on Np)", "program": "dft", "known_error": "Our tests don't give its error for the magnetic order of a compound of Np or Pu, and it can choose the wrong order, or give one to a crystal that really has none."}, "notes": ["The moments are spins alone, and a site's is that within a sphere whose radius is about 0.4 of its atom's shortest bond.", "A label such as Br2 counts that element's sites, in the structure's order.", "The values with spin–orbit coupling rest on a further run, with no atom moved and the spins started along c. All the others leave it out. A small change in an actinide's spin doesn't show that the coupling matters little.", "The moments on neptunium are the spins alone, without the orbital moment, which opposes the spin and is usually as large or larger. The real moments on neptunium, and their order, may be quite different, or they may vanish."], "caution": "Some of these results are doubtful; see the notes after them.", "values": {"magnetic_order": "ferromagnetic", "kind_of_order_is_decided_in_this_method": false, "net_moment_μB_per_formula_unit": 3.0, "magnetisation_T": 0.088, "site_moments_μB": {"Np": 2.99, "Br2": -0.03, "Br3": -0.04}, "with_spin_orbit": {"sizes_of_spin_moments_μB": {"Np": 2.84}, "net_spin_moment_μB_per_formula_unit": 2.88}, "without_it_on_the_same_k_points": {"sizes_of_spin_moments_μB": {"Np": 2.99}, "net_spin_moment_μB_per_formula_unit": 3.0}, "list_of_orders": [{"order": "spins opposed in all of the Np–Np pairs at 6.91 Å, none at 7.07 Å and all at 8.79 Å", "energy_meV_per_magnetic_atom": -0.6}, {"order": "spins opposed in none of the Np–Np pairs at 6.91 Å, all at 7.07 Å and none at 8.79 Å", "energy_meV_per_magnetic_atom": -0.5}, {"order": "spins opposed in all of the Np–Np pairs at 6.91 Å, all at 7.07 Å and none at 8.79 Å", "energy_meV_per_magnetic_atom": -0.2}, {"order": "spins opposed in all of the Np–Np pairs at 6.91 Å, all at 7.07 Å and all at 8.79 Å", "energy_meV_per_magnetic_atom": -0.1}, {"order": "parallel spins", "energy_meV_per_magnetic_atom": 0}]}, "structure": {"cell": {"a": 6.911, "b": 7.066, "c": 8.787, "alpha": 72.11, "beta": 89.76, "gamma": 78.44}, "sites": [["Li", "2i", 0.4596, 0.3533, 0.1749], ["Pb", "1a", 0, 0, 0], ["Np", "1b", 0, 0, 0.5], ["Br", "2i", 0.1062, 0.2542, 0.207], ["Br", "2i", 0.1218, 0.2289, 0.6717], ["Br", "2i", 0.3696, 0.7542, 0.5465], ["Br", "2i", 0.4046, 0.7344, 0.0641]], "relaxed_in": "r²SCAN+U (U = 1 eV on Np)", "starting_structure": "a calculated one from the Alexandria database"}, "ground_state": {"method": "r²SCAN+U", "program": "dft", "energy_above_hull_meV_per_atom": 32}, "notes_on_the_results": {"notes": ["By their coarse meshes of k-points, the list's energies can be several meV off.", "The lowest orders that were compared lie within 1 meV per magnetic atom of each other, so in this method the crystal would order only below about 10 K, if at all, unless other pairs of spins couple more strongly.", "The magnetic order is undecided, since the lowest states are too close to rank with confidence. One of them has opposed spins and no net moment, and the values are for another.", "No state is clearly lower than this one, of those found from nine collinear starts. The list's distances and energies, per Np, are from rougher runs with fewer k-points, on the structure relaxed from parallel spins. With the full k-points, and relaxed only where that promised a gain, the best other state lies 0.1 meV per Np lower. That is so slight that parallel spins are shown by convention. The gap depends on the order: in r²SCAN+U and on the same k-points, another state, with opposed spins and no net moment, has a gap that is 0.10 eV wider. The list leaves out further states, from −0.1 up.", "The electrons with a U may settle in several states, and this is the lowest that a search found in this cell."]}}